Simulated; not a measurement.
{"formula": "BaDy2PdO5", "space_group": "P4/mbm", "property": "Seebeck coefficient against doping and temperature", "of": {"carriers": "electrons"}, "method": {"name": "Boltzmann equation at a constant relaxation time, on HSE06's bands without spin–orbit coupling, as our own script fitted them to its levels and r²SCAN's", "program": "Our DFT code and BoltzTraP2 26.3.1", "known_error": "In our only tests with gaps over 1 eV in r²SCAN, on three oxides and TiCoSb, whose gaps reach 2.2 eV, it fell short of all 14 measured coefficients, typically by a third. Those tests were with spin–orbit coupling."}, "notes": ["BoltzTraP2 interpolated the bands from 116 k-points that symmetry leaves distinct, and misses further points near the edges by about 3 meV.", "Each mass is that of one parabolic band with as many electrons and the same conductivity or Seebeck coefficient.", "The values without an axis are for grains of all orientations side by side.", "While one sign of carrier conducts, the coefficient depends on how the relaxation time changes with energy, and not on its length. The second set of values has scattering in proportion to the density of states, which in doped crystals missed measurements by more, nearly always falling short, and sometimes had the wrong sign.", "Doping only moves the Fermi level in the static crystal's bands, which is crude at 10²¹ per cm³. Phonon drag and polarons are left out, and whether the crystal can be so doped or so heated isn't calculated.", "The remaining notes are on the crystal's structure and ground state.", "Dy is calculated as trivalent, with its 4f electrons held in the core, so their moment and levels are left out. Its PAW file is pslibrary's, regenerated with an added f projector that was set by agreement with VASP.", "The gap in r²SCAN is usually too narrow, but the 4f levels that are left out, above all Pr's and Tb's, can really lie inside a wide gap, and make the real one narrower still."], "caution": "Some of these results are doubtful; see the notes after them.", "structure": {"cell": {"a": 6.512, "c": 5.855}, "sites": [["Ba", "2a", 0, 0, 0], ["Dy", "4h", 0.1731, 0.6731, 0.5], ["Pd", "2d", 0, 0.5, 0], ["O", "2b", 0, 0, 0.5], ["O", "8k", 0.3591, 0.8591, 0.259]], "relaxed_in": "r²SCAN", "starting_structure": "a measured one from the Crystallography Open Database"}, "values": {"net_doping_per_cm3": [1e+18, 1e+19, 1e+20, 1e+21], "seebeck_coefficient_microvolt_per_K": {"300 K": [-723, -525, -327, -138], "600 K": [-784, -586, -387, -190], "900 K": [-809, -610, -412, -212]}, "seebeck_coefficient_with_scattering_by_density_of_states_microvolt_per_K": {"300 K": [-684, -486, -290, -111], "600 K": [-763, -565, -367, -174], "900 K": [-799, -601, -403, -206]}, "seebeck_coefficient_by_axis_microvolt_per_K": {"a": {"300 K": [-707, -508, -310, -116], "600 K": [-750, -552, -353, -150], "900 K": [-769, -570, -371, -167]}, "c": {"300 K": [-738, -540, -343, -155], "600 K": [-806, -607, -409, -212], "900 K": [-828, -630, -432, -231]}}, "conductivity_over_relaxation_time_1e18_per_ohm_m_s": {"300 K": [0.011, 0.11, 1.1, 9.5], "600 K": [0.0082, 0.081, 0.81, 7.5], "900 K": [0.0065, 0.065, 0.65, 6.1]}, "conductivity_over_relaxation_time_by_axis_1e18_per_ohm_m_s": {"a": {"300 K": [0.0077, 0.077, 0.76, 6.3], "600 K": [0.0048, 0.048, 0.47, 4.0], "900 K": [0.0032, 0.032, 0.32, 2.8]}, "c": {"300 K": [0.017, 0.17, 1.7, 16], "600 K": [0.015, 0.15, 1.5, 14], "900 K": [0.013, 0.13, 1.3, 13]}}, "fermi_level_above_the_conduction_band_bottom_eV": {"300 K": [-0.16, -0.1, -0.04, 0.04], "600 K": [-0.37, -0.25, -0.13, 0.0], "900 K": [-0.6, -0.42, -0.24, -0.05]}, "conductivity_mass_in_electron_masses": {"300 K": [2.6, 2.6, 2.7, 3.0], "600 K": [3.5, 3.5, 3.5, 3.8], "900 K": [4.3, 4.3, 4.3, 4.6]}, "seebeck_mass_in_electron_masses": {"300 K": [5.9, 5.9, 5.9, 5.4], "600 K": [4.7, 4.7, 4.7, 4.4], "900 K": [3.8, 3.8, 3.8, 3.5]}, "highest_power_factor_over_relaxation_time_1e10_W_per_m_K2_s": {"300 K": 19, "600 K": 27, "900 K": 27}, "doping_at_that_power_factor_per_cm3": {"300 K": 6e+20, "600 K": 1e+21, "900 K": 1e+21}, "seebeck_coefficient_at_that_power_factor_microvolt_per_K": {"300 K": -174, "600 K": -190, "900 K": -212}, "gap_of_these_bands_eV": 3.89}, "ground_state": {"method": "r²SCAN", "program": "our DFT code", "energy_above_hull_meV_per_atom": 0, "magnetic_order_without_4f_moments": "none"}, "notes_on_the_results": {"notes": ["The bands are r²SCAN's, corrected by a fit to HSE06's own levels at 52 k-points. Near the edges the fit misses a point that is left out of it by about 11 meV, on average.", "The bands have a gap of 3.89 eV, against a gap of 2.51 eV in r²SCAN. The 4f electrons of Dy are held in the core. That leaves out their moments, which would scatter the carriers, and their levels, which may lie in the gap and trap them.", "Within 0.3 eV of their bottom, the conduction bands have minima at a point near k = (0.28, 0.27, 0.5) (4 valleys) and at R (2 valleys, 0.03 eV higher). Here k is in the reciprocal axes of the conventional cell. Near the valence band's top the fit misses one of HSE06's own levels by 39 meV. Valleys with a barrier of under 15 meV between them count as one.", "These bands leave out spin–orbit coupling, which our DFT code can't give with the PAW files that we made to hold 4f in the core. It would change the coefficient wherever it splits or moves a band's edge. In VASP's r²SCAN, the bands have a gap of 2.48 eV with it, and a gap of 2.49 eV without.", "The highest power factor is sought among the dopings of 10¹⁷ to 10²¹ per cm³ that give the coefficient the carriers' own sign, and leave the Fermi level within 0.5 eV of the gap. At 600 and 900 K it is still rising at one of those limits."]}, "run_times": {"this_property": ["Our DFT code, r²SCAN single point with band energies, 4 runs (18 atoms, 36 k-points): from 18 s (bands at 8 k-points) to 27 s (bands at 26 k-points) on 4 vCPUs (Intel Xeon), summing to 84 s.", "Our DFT code, r²SCAN single point with band energies (18 atoms, 36 k-points, bands at 129 k-points): 10 s on 16 vCPUs (AMD EPYC).", "Gaussian-process model of a hybrid's correction to the bands, 4 runs: 1 to 3 s each on 4 vCPUs (AMD EPYC), summing to 8 s.", "Our DFT code, HSE06 single point with band energies, 3 runs (18 atoms, 3×3×3 k-mesh, light settings): from 2.9 min (bands at 18 k-points) to 4.2 min (bands at 14 k-points) on 16 vCPUs (Intel Xeon), summing to 11 min.", "BoltzTraP2, band interpolation and Boltzmann transport (18 atoms, 14 bands, 116 irreducible k-points): 6 s on 4 vCPUs (AMD EPYC).", "BoltzTraP2, band interpolation and search for valleys (18 atoms, 14 bands, 116 irreducible k-points): 3 s on 4 vCPUs (AMD EPYC).", "Together these used 3.0 vCPU-hours."]}}